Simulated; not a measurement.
{"formula": "TlAgZrF6", "space_group": "P312", "property": "spin–orbit splittings at the band edges", "method": {"name": "r²SCAN with spin–orbit coupling", "program": "dft", "known_error": "In our tests on 11 semiconductors with no atom heavier than tellurium, r²SCAN's split-off energies were typically 5% under the measured ones (in Carrier and Wei, arXiv:cond-mat/0403409), while its gaps are usually too narrow, and its spin splittings have had only one test against measurement (Sakano et al., arXiv:1205.3005)."}, "notes": ["The bands, and so the gap, were made self-consistent with spin–orbit coupling, with no atom moved.", "Coordinates of k are in the reciprocal axes of the conventional cell.", "The remaining notes are on the crystal's structure and ground state.", "r²SCAN puts Cu's and Ag's filled d levels too high, so such a compound's gap is typically 1 to 2 eV too narrow, and can close.", "With spin–orbit coupling a gap in r²SCAN is usually too narrow, so it needn't be nearer the real one than the gap without."], "structure": {"cell": {"a": 6.137, "c": 5.402}, "sites": [["Tl", "1a", 0, 0, 0], ["Ag", "1d", "1/3", "2/3", 0.5], ["Zr", "1f", "2/3", "1/3", 0.5], ["F", "6l", 0.4016, 0.0535, 0.7095]], "relaxed_in": "r²SCAN", "starting_structure": "a calculated one from the Alexandria database"}, "values": {"r²SCAN_gap_without_the_coupling_eV": 3.96, "r²SCAN_gap_with_the_coupling_eV": 3.77, "valence_top_at": "near k = (0.64, −0.32, 0.28)", "conduction_bottom_at": "A", "valence_spin_splitting_meV": 49, "conduction_spin_splitting_meV": 0, "conduction_spin_splitting_coefficient_α_eV_Å": 0.07}, "ground_state": {"method": "r²SCAN", "program": "dft", "energy_above_hull_meV_per_atom": 59, "magnetic_order": "none"}, "notes_on_the_results": {"notes": ["Without the coupling, neither edge is a threefold level that lies clear of the other bands, so no split-off energy is given.", "Spins at the valence edge: the band's two branches lie 49 meV apart, with their spins along [0 0 1]. The edge is a valley away from the k-points at which time reversal makes them meet, so it has no linear coefficient.", "Spins at the conduction edge: the band's two branches lie within 1 meV of each other. Near A they part by 2αk, with a linear coefficient α of 0.07 eV Å across [0 0 1] and next to nothing along it. The spins point towards the point or away from it, in a radial pattern. Their component along any one axis makes up at most 50% of their squared length, with each direction of k weighted by its splitting squared. Rashba's pattern makes up 0% of the spins' squared length, with the same weights.", "The remaining notes are on the crystal's structure and ground state.", "The crystal's relaxation began in space group C2 with 9 atoms in the primitive cell, and ended within 0.03 Å of the higher symmetry of space group P312."]}, "run_times": {"this_property": ["r²SCAN+SOC single point with band energies (9 atoms, 60 k-points, with a search for the band edges over many further k-points): 26 s on 16 vCPUs (AMD EPYC)."]}}